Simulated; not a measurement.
{"formula": "KGdP2O7·2H2O", "space_group": "P2_1/c", "property": "a calculation that gave no result", "of": {"calculation": "Bader's analysis"}, "method": {"name": "Bader's analysis, for the crystal as relaxed in r²SCAN", "program": "dft"}, "notes": ["The remaining notes are on the crystal's structure and ground state.", "The gap in r²SCAN is typically 20 to 30% too narrow, by our tests.", "r²SCAN can choose the wrong magnetic order, or give one to a crystal that really has none."], "caution": "The crystal's structure or ground state is in some doubt; see the notes after the results.", "structure": {"cell": {"a": 7.76, "b": 10.51, "c": 10.229, "beta": 93.01}, "sites": [["K", "4e", 0.2514, 0.2213, 0.1512], ["Gd", "4e", 0.2518, 0.6187, 0.3316], ["H", "4e", 0.1566, 0.6052, 0.0423], ["H", "4e", 0.291, 0.0076, 0.5441], ["H", "4e", 0.4219, 0.0776, 0.368], ["H", "4e", 0.4629, 0.192, 0.4577], ["P", "4e", 0.0316, 0.654, 0.6236], ["P", "4e", 0.3921, 0.6045, 0.6668], ["O", "4e", 0.0414, 0.7357, 0.2187], ["O", "4e", 0.0609, 0.6958, 0.4842], ["O", "4e", 0.1306, 0.0758, 0.8652], ["O", "4e", 0.1912, 0.5587, 0.666], ["O", "4e", 0.2259, 0.5497, 0.0991], ["O", "4e", 0.3772, 0.1252, 0.441], ["O", "4e", 0.4147, 0.7123, 0.765], ["O", "4e", 0.4253, 0.6461, 0.528], ["O", "4e", 0.4894, 0.014, 0.2122]], "relaxed_in": "r²SCAN", "starting_structure": "a calculated one from the Materials Project"}, "ground_state": {"method": "r²SCAN", "program": "dft", "energy_above_hull_meV_per_atom": 21, "magnetic_order": "ferromagnetic", "kind_of_order_is_decided_in_this_method": false}, "notes_on_the_results": {"notes": ["The DFT code has no result, since this run didn't finish.", "The remaining notes are on the crystal's structure and ground state.", "Learned potentials relaxed some other structures of this formula and put them higher, and DFT didn't calculate them, so one may still be lower.", "The magnetic order is undecided, since the lowest states are too close to rank with confidence."]}, "run_times": {"this_calculation": ["r²SCAN single point with Bader charges, stopped by an error, 2 runs (68 atoms, 54 k-points, spin-polarised): 6.4 to 6.8 min each on 16 vCPUs (AMD EPYC).", "r²SCAN single point with Bader charges, stopped by an error (68 atoms, 54 k-points, spin-polarised): 7.0 min on 32 vCPUs (AMD EPYC).", "Together these used 7.2 vCPU-hours."]}}